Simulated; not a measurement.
{"series": "A radical breaks one of a surface atom's bonds (the etchant: H; the surface: Si(100)-(2×1), with one H on each dimer atom; the site: 1; the atom's end groups: H; the atom's bonds to the solid: 3; the atom that the radical attacks: the reacting one; the reacting element: Sn; the kind of bond: one to the solid)", "what_changes": "the bond", "about": "These values are gathered from the members' own records, and the series may have further members that aren't given here. A pair of members is compared in the methods that have both. The methods disagree on it if two put it in opposite orders, each by more than any stated margin, and it's otherwise too close to tell if one is within that margin. Signs are counted likewise. A percentage is null where the mean size is within the margin. Agreement between methods doesn't show that they're right.", "quantities": [{"quantity": "the largest rise on the whole way from the reactants to the products, any desorption included, in eV", "methods_and_checks": ["Plane-wave PAW DFT on slabs in VASP 6.6.1, with no zero-point terms. A learned potential proposed the structures, r²SCAN+rVV10 converged them, and any other method is a single point on those. For five abstractions of H from silanes and germane by H or Br atoms in the gas, whose measured activation energies are 0.03 to 0.22 eV, r²SCAN+rVV10 and HSE06-D3(BJ) gave no barrier, and CCSD(T) on r²SCAN+rVV10's paths was 67% too low, so all missed our mark. The highest step of one atom's removal didn't predict the measured activation energies of eight whole etches of Si and SiO₂, and missed our mark. Three of those, all by halogens or their atoms, had a stage for which no path to a stable product was found, and the other five were off by 0.8 eV on average (about 80%). These checks, and any counts of repeated searches, are from calculations in our DFT code, another code. The quickest 26 of 28 steps that were searched afresh in both codes had the same sort of outcome, though in one a search found only a part of the path. Their r²SCAN+rVV10 barriers and other energies differed by a mean 0.018 eV (under 2%), and by at most 0.05 eV but for two reaction energies (0.13 and 0.28 eV), whose searches probably found different products. The other 2 weren't compared. RPBE has no dispersion term, so can put a state that dispersion binds, as it does a large adsorbed molecule, far too high. The methods' agreement is therefore also counted without it. A value “on a cluster” is a hybrid's on the slab, corrected to the named method on a cluster that is cut from it, and so isn't independent of that hybrid's."], "members": [{"member": "to *Si (a back bond)", "note": "No saddle was found. Its own record lists a doubt. A search for the etchant's first reaction there has a record of its own. Its path was found by leading the etchant in along one line, and a free one may react elsewhere first.", "r²SCAN+rVV10": 0.0}, {"member": "to *SiH (a dimer bond)", "note": "No saddle was found. Its own record lists a doubt. Its path was found by leading the etchant in along one line, and a free one may react elsewhere first.", "r²SCAN+rVV10": 0.0}]}, {"quantity": "the reaction energy, in eV", "methods_and_checks": ["Plane-wave PAW DFT on slabs in VASP 6.6.1, with no zero-point terms. A learned potential proposed the structures, r²SCAN+rVV10 converged them, and any other method is a single point on those. For five abstractions of H from silanes and germane by H or Br atoms in the gas, whose measured activation energies are 0.03 to 0.22 eV, r²SCAN+rVV10 and HSE06-D3(BJ) gave no barrier, and CCSD(T) on r²SCAN+rVV10's paths was 67% too low, so all missed our mark. The highest step of one atom's removal didn't predict the measured activation energies of eight whole etches of Si and SiO₂, and missed our mark. Three of those, all by halogens or their atoms, had a stage for which no path to a stable product was found, and the other five were off by 0.8 eV on average (about 80%). These checks, and any counts of repeated searches, are from calculations in our DFT code, another code. The quickest 26 of 28 steps that were searched afresh in both codes had the same sort of outcome, though in one a search found only a part of the path. Their r²SCAN+rVV10 barriers and other energies differed by a mean 0.018 eV (under 2%), and by at most 0.05 eV but for two reaction energies (0.13 and 0.28 eV), whose searches probably found different products. The other 2 weren't compared. RPBE has no dispersion term, so can put a state that dispersion binds, as it does a large adsorbed molecule, far too high. The methods' agreement is therefore also counted without it. A value “on a cluster” is a hybrid's on the slab, corrected to the named method on a cluster that is cut from it, and so isn't independent of that hybrid's."], "members": [{"member": "to *Si (a back bond)", "note": "Its own record lists a doubt. A search for the etchant's first reaction there has a record of its own.", "r²SCAN+rVV10": -0.83, "HSE06-D3(BJ)": -0.74, "rev-vdW-DF2": -0.95, "RPBE": -0.76, "ωB97M-V on a cluster": -0.72}, {"member": "to *SiH (a dimer bond)", "note": "Its own record lists a doubt.", "r²SCAN+rVV10": -0.98, "HSE06-D3(BJ)": -0.93, "rev-vdW-DF2": -1.03, "RPBE": -0.78, "ωB97M-V on a cluster": -0.94}], "agreement": {"margin": 0.03, "all methods but RPBE and ωB97M-V on a cluster": {"on_each_member's_sign": {"agree": 2, "disagree": 0}, "on_each_pair's_order": {"agree": 1, "disagree": 0}}, "all methods": {"on_each_member's_sign": {"agree": 2, "disagree": 0}, "on_each_pair's_order": {"agree": 0, "disagree": 0, "too_close_to_tell": 1}}, "HSE06-D3(BJ) against r²SCAN+rVV10": {"on_each_member's_sign": {"agree": 2, "disagree": 0}, "on_each_pair's_order": {"agree": 1, "disagree": 0}, "mean_difference": 0.07, "mean_absolute_difference_as_percent_of_the_mean_size": 7.7, "mean_absolute_difference_in_changes_between_members_as_percent_of_their_mean_size": 26.7}, "rev-vdW-DF2 against r²SCAN+rVV10": {"on_each_member's_sign": {"agree": 2, "disagree": 0}, "on_each_pair's_order": {"agree": 1, "disagree": 0}, "mean_difference": -0.085, "mean_absolute_difference_as_percent_of_the_mean_size": 9.4, "mean_absolute_difference_in_changes_between_members_as_percent_of_their_mean_size": 46.7}, "RPBE against r²SCAN+rVV10": {"on_each_member's_sign": {"agree": 2, "disagree": 0}, "on_each_pair's_order": {"agree": 0, "disagree": 0, "too_close_to_tell": 1}, "mean_difference": 0.135, "mean_absolute_difference_as_percent_of_the_mean_size": 14.9, "mean_absolute_difference_in_changes_between_members_as_percent_of_their_mean_size": 86.7}, "ωB97M-V on a cluster against r²SCAN+rVV10": {"on_each_member's_sign": {"agree": 2, "disagree": 0}, "on_each_pair's_order": {"agree": 1, "disagree": 0}, "mean_difference": 0.075, "mean_absolute_difference_as_percent_of_the_mean_size": 8.3, "mean_absolute_difference_in_changes_between_members_as_percent_of_their_mean_size": 46.7}}}]}